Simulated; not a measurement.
{"formula": "CrCo4Ga3", "space_group": "P4/mmm", "property": "plasma frequency and Fermi velocity", "method": {"name": "r²SCAN", "program": "The DFT code and BoltzTraP2 26.3.1", "known_error": "In our tests on 28 metals, its plasma frequencies missed the measured ones by 13% in the median and were mostly too high, most of all in the magnets Fe and FeSn, at 1.7 and 2.6 times the measured."}, "notes": ["BoltzTraP2 interpolated the bands from 306 irreducible k-points. The sums over the Fermi surface are at 300 K, without spin–orbit coupling. The plasma frequency is Drude's, unscreened. All electrons are taken to have one mean free path λ, which isn't calculated. Correlations that make electrons heavier are left out.", "These are the figures of the magnetic order that is given, and can change much with that order.", "The remaining notes are on the crystal's structure and ground state.", "r²SCAN puts the magnetic metals Cr, Fe and Co too low in energy beside many of their compounds, so one that has been made can seem unstable, most of all where that element is among its competing phases.", "r²SCAN can give a metal moments that are too large, or that the real one lacks, and can choose the wrong order."], "caution": "The crystal's structure or ground state is in some doubt; see the notes after the results.", "structure": {"cell": {"a": 2.846, "c": 11.455}, "sites": [["Cr", "1a", 0, 0, 0], ["Co", "2h", 0.5, 0.5, 0.1231], ["Co", "2h", 0.5, 0.5, 0.3762], ["Ga", "1b", 0, 0, 0.5], ["Ga", "2g", 0, 0, 0.2467]], "relaxed_in": "r²SCAN", "starting_structure": "a calculated one from the Alexandria database"}, "values": {"plasma_frequency_eV": 2.76, "rms_fermi_velocity_1e5_m_per_s": 2.64, "resistivity_times_mean_free_path_1e-16_ohm_m2": 22.1, "lowest_plasma_frequency_eV": 1.1, "highest_plasma_frequency_eV": 3.29, "resistivity_times_mean_free_path_along_best_axis_1e-16_ohm_m2": 15.5, "resistivity_times_mean_free_path_along_worst_axis_1e-16_ohm_m2": 138}, "ground_state": {"method": "r²SCAN", "program": "dft", "energy_above_hull_meV_per_atom": 37, "magnetic_order": "antiferromagnetic", "kind_of_order_is_decided_in_this_method": false}, "notes_on_the_results": {"notes": ["The plasma frequency is 3.29 eV in the ab plane and 1.10 along c, with a root mean square of 2.76. On their own k-mesh, these sums have 0.49 states per eV and atom at the Fermi level.", "The resistivity times λ is 15.5 × 10⁻¹⁶ Ω m² in the ab plane and 138 along c, with a harmonic mean of 22.1.", "The remaining notes are on the crystal's structure and ground state.", "The magnetic order is undecided, since the lowest states are too close to rank with confidence."]}, "run_times": {"this_property": ["r²SCAN single point with band energies, 5 runs (16 atoms, 576 k-points, spin-polarised): from 30 s (bands at 64 k-points) to 73 s (bands at 320 k-points) on 16 vCPUs (AMD EPYC), summing to 4.5 min.", "BoltzTraP2, band interpolation and Boltzmann transport, 3 runs (16 atoms, 30 bands): from 5 s (64 irreducible k-points) to 5 s (306 irreducible k-points) on 4 vCPUs (AMD EPYC), summing to 15 s.", "Together these used 72 vCPU-minutes."]}}